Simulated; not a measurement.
{"formula": "Ti6CuP2", "space_group": "P-62m", "property": "Bader charges", "method": {"name": "r²SCAN, with Bader's analysis of the density", "program": "our DFT code", "known_error": "In our tests on over 100 crystals, our DFT code's and VASP's mean charges of an element differed by 0.01 e in the median, and by about 0.3 e at most, in perchlorates, where our DFT code's match a calculation with all the electrons."}, "notes": ["A Bader charge is not an oxidation state: in a salt it's usually smaller, and in an alloy it also counts how the atoms share the space.", "Our own script averages the atoms' charges, and gives any maximum of the density on a bond between two like atoms of a non-metal or metalloid to those atoms.", "Electrons between the atoms, as in an electride, count as an atom's unless the density has a maximum there."], "values": {"mean_charges_e": {"Ti": 1.05, "Cu": -2.15, "P": -2.07}, "mean_basin_volumes_Å3": {"Ti": 11.8, "Cu": 20.0, "P": 22.0}}, "structure": {"cell": {"a": 6.768, "c": 3.393}, "sites": [["Ti", "3f", 0.4142, 0, 0], ["Ti", "3g", 0.7414, 0, 0.5], ["Cu", "1a", 0, 0, 0], ["P", "2d", "1/3", "2/3", 0.5]], "relaxed_in": "r²SCAN", "starting_structure": "a calculated one from the Alexandria database"}, "ground_state": {"method": "r²SCAN", "program": "our DFT code", "energy_above_hull_meV_per_atom": 66, "magnetic_order": "none"}, "run_times": {"this_property": ["Our DFT code, r²SCAN single point with Bader charges (9 atoms, 960 k-points): 51 s on 4 vCPUs (Intel Xeon)."]}}